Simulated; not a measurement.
{"property": "core-level binding energies and their shifts (XPS)", "surface": "amorphous Al₂O₃ with 7.2 OH per nm²", "species": "SiPh(OMe)3 (trimethoxy(phenyl)silane), adsorbed whole. 1 of its O is bonded to 1 Al of the surface. It accepts 1 hydrogen bond.", "structure_from": "r²SCAN+rVV10 in our DFT code relaxed it, after a search with a learned potential. It's the lowest structure found in which the adsorbate stays whole, and its reactions, which may lead lower, weren't searched for. In that functional it lies at -1.67 eV from the clean slab and the free adsorbate.", "series": ["Core levels after adsorption of SiPh(OMe)3 on hydroxylated amorphous oxides, changing the oxide"], "slab": "The slab was cut from a glass that the learned potential PET-MAD-S 1.6 quenched from the melt, and that r²SCAN+rVV10 relaxed to zero stress. Its lower part is held, and carries three split water molecules. That potential placed the water, and annealed the slab, and r²SCAN+rVV10 then chose among several forms. The cell holds 2 copies of that patch, and the counts and areas in its description are for one. Here its cell has 72 Al, 125 O, 42 H, Si and 9 C in all, on 2.22 nm², which makes 0.45 of the added species per nm². This is one patch of 1.1 nm² of one glass, whose sites differ from each other and from other patches'. The clean face is metastable, as a rearranged form of a slab of 111 atoms lies about 1.0 eV lower in r²SCAN+rVV10.", "definition": "A binding energy is the energy that takes one electron out of that atom's core shell, with the other electrons relaxed and the nuclei held, as in the main line of an X-ray photoelectron spectrum (XPS). It counts from the clean face's vacuum level, with the substrate's own lines held where they are on the clean face, as spectra are aligned in practice. A measured spectrum counts from the sample's Fermi level, and so lies several eV lower, so it's the distances between the lines here, the substrate's included, that compare with one. A shift is this line less the other, so that a positive one is a higher binding energy. Its initial-state part is the change in the depth of the shell's Kohn–Sham level without a hole, and its final-state part is the rest, which is negative where the hole is better screened. Satellites, multiplets and vibrations are left out.", "method": "Plane-wave PAW DFT in VASP 6.6.1, in r²SCAN, HSE06 and PBEsol, all on that one structure, with a cutoff of 450 eV, real-space projectors, Gaussian smearing of 0.05 eV, the Γ point, and the Coulomb kernel cut off across the vacuum. The PAW files are Al_GW, O, H, Si_GW and C. Each energy is the difference of two self-consistent total energies, with and without the hole (ΔSCF). The hole is spherical and has no spin, and the rest of the core is frozen. The runs have no spin. The electron leaves the slab. Our own classical correction turns the thin slab, with a hole in every cell, into a thick solid with one hole. It treats the hole as a charge in a layered dielectric (after Komsa and Pasquarello, Phys. Rev. Lett. 110, 095505, 2013), whose permittivity is the slab's own answer to a field in r²SCAN. With a hole the bands' fillings are held, with few or no empty bands, so VASP's warnings of too few bands and of their order are expected. The energy is minimised until a step gains under 3 meV, or for at most 16 steps (twice, if those still gain over 30), in PBEsol from the ground state's orbitals, and then in each other functional from the last one's. That aims at the state which grows out of the ground state, though where the hole pulls an empty level down, electrons can drift into it. Charges are Bader's, from critic2, and count the hole's own. They're only a rough guide to a shift, since a hole makes its atom's basin swell, and the border between two atoms of one element moves easily. So a species' gain of Bader electrons overstates what the hole draws from the slab, most of all where its atom is bonded to the surface. A bond here is a distance within about 0.4 Å of the sum of two covalent radii.", "scale": "The calculation gives only differences, so each functional is made to match one measured line of each element, which no shift depends on: Si 2p3/2 at 107.1 eV in SiH4 gas (our estimate from the 107.3 eV that Ozaki et al., 2016 give for Si 2p, which we take for the doublet's centre); O 1s at 539.9 eV in H2O gas (as given by Ozaki et al., 2016); C 1s at 290.84 eV in CH4 gas (as given by Wang and Chong, 2025); Al 2p3/2 at 72.7 eV from the Fermi level in aluminium (as given by Preobrajenski et al., 2021), with HSE06 made to match r²SCAN on AlCl3 gas instead. ", "known_errors": "Our lab check was on OH, water and small molecules on oxides, half of them on TiO₂. r²SCAN missed 14 measured shifts between two lines of one element in one sample by 0.30 eV on average, or 11% of their mean size (HSE06 by 0.31 eV and PBEsol by 0.29 eV), and by 1.1 at most, and had the right sign in 14 of the 14 of 0.2 eV or more. It missed 4 distances between lines of unlike elements by 0.34 eV on average, or 0.16% (HSE06 by 0.26 eV and PBEsol by 0.53 eV), and by 0.5 at most. That met our own marks. It had no case like this one, with such a species on this sort of substrate, so these values' errors may be larger. The scale of Al is set in a metallic crystal, and carries over to other materials less well. On such scales r²SCAN's binding energies of gases were off from measurements by -0.1 to +0.1 eV for Sn, -1.2 to -0.3 eV for Ti, -1.1 to -0.3 eV for Cr, +0.3 to +0.4 eV for Fe and +0.2 to +0.9 eV for Co (at most 0.3%), and no other element was tested. A distance between such a line and another element's has that error too, and shifts between like compounds should be surer. On the molecules by which we chose the PAW files, r²SCAN's shifts differed on average from those of all-electron PySCF, whose whole core relaxes, by 0.18 eV for Si (7%; 6 molecules; 0.11 eV in the final-state part alone), 0.03 eV for O (2%; 8 molecules; 0.05 eV in the final-state part alone), 0.05 eV for C (1%; 10 molecules; 0.03 eV in the final-state part alone) and 0.15 eV for Al (6%; 6 molecules; 0.09 eV in the final-state part alone). In tests on a few insulators and semiconductors, a line moved by 0.03 eV on average and 0.16 at most with the holes twice as far apart, at the same coverage (21 holes, in PBEsol); by 0.03 eV on average and 0.10 at most with a thicker slab (9 holes, in PBEsol); by 0.01 eV on average and 0.08 at most with a finer k-mesh (15 holes, in PBEsol); by 0.03 eV on average and 0.13 at most with a cutoff of 600 eV and exact projectors (9 holes, in r²SCAN). Between our thin slabs of one compound, the distance of the substrate's own lines from each other varies by up to about 0.4 eV (0.7 in SrTiO₃). No shift of a surface species from a free molecule was checked against measurements, and such a one also has the error of the face's vacuum level. The lines are for this coverage, and include the field of the species in the other cells. In three PBEsol tests outside metals, a quarter of the coverage moved a line by 0.14 to 0.37 eV, or 14 to 27% of the species' change to the vacuum level. A line also depends on its structure: bonds 0.02 Å shorter moved one molecule's Hf 4f by 0.22 eV.", "substrate": {"about": "Its own lines are of a hole on one atom near the clean slab's middle, which is only 5 Å under its outermost atoms, moved by their initial-state shifts to the mean of that element's atoms there.", "binding_energy_eV": {"Al 2p3/2": {"r²SCAN": 79.2, "HSE06": 79.16, "PBEsol": 78.93}, "O 1s": {"r²SCAN": 536.03, "HSE06": 535.99, "PBEsol": 536.04}}, "standard_deviation_of_those_atoms'_levels_in_r²SCAN_eV": {"Al": 0.38, "O": 0.44}, "electronic_permittivity_in_the_slab's_middle_in_r²SCAN": 2.8, "change_of_the_vacuum_level_from_the_clean_face's_in_r²SCAN_eV": -0.43}, "lines": [{"line": "Si 2p3/2", "atom": "Si1", "which_is": "Si in SiPh(OMe)3, bonded to 3 O and C", "atoms_like_it_with_itself": 1, "bond_lengths_ang": {"O": [1.62, 1.64, 1.7], "C": [1.84]}, "height_over_the_clean_face's_outermost_heavy_atom_ang": 0.9, "binding_energy_eV": {"r²SCAN": 107.82, "HSE06": 107.89, "PBEsol": 107.66}, "shifts": [{"from": "free SiPh(OMe)3's Si bonded to 3 O and C", "eV": {"r²SCAN": 0.71, "HSE06": 0.72, "PBEsol": 0.64}, "initial-state_part_in_r²SCAN_eV": 1.44, "final-state_part_in_r²SCAN_eV": -0.73}], "in_r²SCAN": {"bader_charge_without_and_with_the_hole_e": [3.09, 2.93], "species'_gain_of_bader_electrons_with_the_hole": 0.09, "correction_for_the_hole's_images_already_included_eV": 1.9}}, {"line": "O 1s", "atom": "O2", "which_is": "O in SiPh(OMe)3, bonded to C and Si, and to Al of the surface", "atoms_like_it_with_itself": 1, "bond_lengths_ang": {"C": [1.47], "Si": [1.7], "surface Al": [2.03]}, "height_over_the_clean_face's_outermost_heavy_atom_ang": 0.0, "binding_energy_eV": {"r²SCAN": 538.75, "HSE06": 538.73, "PBEsol": 538.77}, "shifts": [{"from": "the substrate's own line", "eV": {"r²SCAN": 2.72, "HSE06": 2.74, "PBEsol": 2.73}, "initial-state_part_in_r²SCAN_eV": 2.4, "final-state_part_in_r²SCAN_eV": 0.32}, {"from": "free SiPh(OMe)3's O bonded to C and Si (the one at 537.74 eV in r²SCAN, 1.42 and 1.63 Å from its heavy neighbours)", "eV": {"r²SCAN": 1.01, "HSE06": 1.01, "PBEsol": 0.92}, "initial-state_part_in_r²SCAN_eV": 2.06, "final-state_part_in_r²SCAN_eV": -1.05}], "in_r²SCAN": {"bader_charge_without_and_with_the_hole_e": [-1.42, -0.82], "species'_gain_of_bader_electrons_with_the_hole": 0.1, "correction_for_the_hole's_images_already_included_eV": 1.83}}, {"line": "C 1s", "atom": "C3", "which_is": "C in SiPh(OMe)3, bonded to 3 H and O", "atoms_like_it_with_itself": 1, "bond_lengths_ang": {"H": [1.09, 1.09, 1.09], "O": [1.44]}, "height_over_the_clean_face's_outermost_heavy_atom_ang": 2.3, "binding_energy_eV": {"r²SCAN": 291.99, "HSE06": 292.03, "PBEsol": 291.88}, "shifts": [{"from": "free SiPh(OMe)3's C bonded to 3 H and O (the one at 292.18 eV in r²SCAN, 1.42 Å from its heavy neighbour)", "eV": {"r²SCAN": -0.19, "HSE06": -0.17, "PBEsol": -0.25}, "initial-state_part_in_r²SCAN_eV": 0.47, "final-state_part_in_r²SCAN_eV": -0.66}], "in_r²SCAN": {"bader_charge_without_and_with_the_hole_e": [0.45, -0.56], "species'_gain_of_bader_electrons_with_the_hole": 0.06, "correction_for_the_hole's_images_already_included_eV": 1.98}}, {"line": "C 1s", "atom": "C4", "which_is": "C in SiPh(OMe)3, bonded to 3 H and O", "atoms_like_it_with_itself": 2, "bond_lengths_ang": {"H": [1.09, 1.09, 1.09], "O": [1.47]}, "height_over_the_clean_face's_outermost_heavy_atom_ang": 0.7, "binding_energy_eV": {"r²SCAN": 292.1, "HSE06": 292.14, "PBEsol": 291.98}, "shifts": [{"from": "free SiPh(OMe)3's C bonded to 3 H and O", "eV": {"r²SCAN": -0.01, "HSE06": 0.01, "PBEsol": -0.08}, "initial-state_part_in_r²SCAN_eV": 0.94, "final-state_part_in_r²SCAN_eV": -0.95}], "in_r²SCAN": {"bader_charge_without_and_with_the_hole_e": [0.43, -0.6], "species'_gain_of_bader_electrons_with_the_hole": 0.09, "correction_for_the_hole's_images_already_included_eV": 1.86}}, {"line": "O 1s", "atom": "O5", "which_is": "O in SiPh(OMe)3, bonded to C and Si", "atoms_like_it_with_itself": 1, "bond_lengths_ang": {"C": [1.44], "Si": [1.62]}, "height_over_the_clean_face's_outermost_heavy_atom_ang": 2.3, "binding_energy_eV": {"r²SCAN": 537.98, "HSE06": 537.96, "PBEsol": 538.02}, "shifts": [{"from": "the substrate's own line", "eV": {"r²SCAN": 1.94, "HSE06": 1.97, "PBEsol": 1.98}, "initial-state_part_in_r²SCAN_eV": 1.25, "final-state_part_in_r²SCAN_eV": 0.69}, {"from": "free SiPh(OMe)3's O bonded to C and Si", "eV": {"r²SCAN": 0.16, "HSE06": 0.17, "PBEsol": 0.1}, "initial-state_part_in_r²SCAN_eV": 0.84, "final-state_part_in_r²SCAN_eV": -0.68}], "in_r²SCAN": {"bader_charge_without_and_with_the_hole_e": [-1.38, -0.77], "species'_gain_of_bader_electrons_with_the_hole": 0.07, "correction_for_the_hole's_images_already_included_eV": 1.96}}, {"line": "O 1s", "atom": "O6", "which_is": "O in SiPh(OMe)3, bonded to C and Si", "atoms_like_it_with_itself": 1, "bond_lengths_ang": {"C": [1.44], "Si": [1.64]}, "hydrogen_bonds": ["accepted from O, 1.74 Å from the H"], "height_over_the_clean_face's_outermost_heavy_atom_ang": 0.1, "binding_energy_eV": {"r²SCAN": 538.24, "HSE06": 538.21, "PBEsol": 538.28}, "shifts": [{"from": "the substrate's own line", "eV": {"r²SCAN": 2.21, "HSE06": 2.22, "PBEsol": 2.24}, "initial-state_part_in_r²SCAN_eV": 1.72, "final-state_part_in_r²SCAN_eV": 0.49}, {"from": "free SiPh(OMe)3's O bonded to C and Si", "eV": {"r²SCAN": 0.42, "HSE06": 0.42, "PBEsol": 0.36}, "initial-state_part_in_r²SCAN_eV": 1.32, "final-state_part_in_r²SCAN_eV": -0.9}], "in_r²SCAN": {"bader_charge_without_and_with_the_hole_e": [-1.38, -0.78], "species'_gain_of_bader_electrons_with_the_hole": 0.09, "correction_for_the_hole's_images_already_included_eV": 1.85}}, {"line": "C 1s", "atom": "C7", "which_is": "C in SiPh(OMe)3, bonded to 2 C and Si", "atoms_like_it_with_itself": 1, "bond_lengths_ang": {"C": [1.4, 1.4], "Si": [1.84]}, "height_over_the_clean_face's_outermost_heavy_atom_ang": 1.3, "binding_energy_eV": {"r²SCAN": 289.79, "HSE06": 289.87, "PBEsol": 289.91}, "shifts": [{"from": "free SiPh(OMe)3's C bonded to 2 C and Si", "eV": {"r²SCAN": 0.18, "HSE06": 0.19, "PBEsol": 0.13}, "initial-state_part_in_r²SCAN_eV": 0.88, "final-state_part_in_r²SCAN_eV": -0.7}], "in_r²SCAN": {"bader_charge_without_and_with_the_hole_e": [-0.75, -1.5], "species'_gain_of_bader_electrons_with_the_hole": 0.08, "correction_for_the_hole's_images_already_included_eV": 1.92}}, {"line": "C 1s", "atom": "C8", "which_is": "C in SiPh(OMe)3, bonded to H and 2 C", "atoms_like_it_with_itself": 5, "bond_lengths_ang": {"H": [1.08], "C": [1.39, 1.39]}, "height_over_the_clean_face's_outermost_heavy_atom_ang": 2.7, "binding_energy_eV": {"r²SCAN": 290.21, "HSE06": 290.27, "PBEsol": 290.25}, "shifts": [{"from": "free SiPh(OMe)3's C bonded to H and 2 C (the mean of 5 such atoms, at 290.14 eV in r²SCAN, which lie from 290.06 to 290.19)", "eV": {"r²SCAN": 0.07, "HSE06": 0.07, "PBEsol": 0.03}, "initial-state_part_in_r²SCAN_eV": 0.68, "final-state_part_in_r²SCAN_eV": -0.61}], "in_r²SCAN": {"bader_charge_without_and_with_the_hole_e": [-0.13, -1.22], "species'_gain_of_bader_electrons_with_the_hole": 0.07, "range_of_the_like_atoms'_initial-state_shifts_from_this_one_eV": [-0.08, 0.14], "correction_for_the_hole's_images_already_included_eV": 1.97}}, {"line": "Al 2p3/2", "atom": "Al9", "which_is": "surface Al bonded to 5 O, and to O of the species", "atoms_like_it_with_itself": 1, "bond_lengths_ang": {"O": [1.82, 1.87, 1.87, 1.97, 2.17], "species O": [2.03]}, "height_over_the_clean_face's_outermost_heavy_atom_ang": -1.9, "binding_energy_eV": {"r²SCAN": 79.98, "HSE06": 79.95, "PBEsol": 79.68}, "shifts": [{"from": "the substrate's own line", "eV": {"r²SCAN": 0.78, "HSE06": 0.79, "PBEsol": 0.75}, "initial-state_part_in_r²SCAN_eV": 0.67, "final-state_part_in_r²SCAN_eV": 0.11}], "in_r²SCAN": {"bader_charge_without_and_with_the_hole_e": [2.53, 2.97], "correction_for_the_hole's_images_already_included_eV": 1.68}}], "agreement_of_the_functionals": {"shifts_whose_sign_they_agree_on": 9, "shifts_whose_sign_they_disagree_on": 0, "other_shifts_within_0.1_eV_of_zero_in_one_or_more": 3, "their_mean_span": "0.06 eV, or 7% of the shifts' mean size"}, "clean_face's_top_atoms'_binding_energies_in_r²SCAN_eV": ["O bonded to H and 2 Al, 1.3 Å deep: 537.32", "O bonded to H and 2 Al, 2.4 Å deep: 537.54", "Al bonded to 5 O, 1.4 Å deep: 79.40", "Al bonded to 5 O, 3.2 Å deep: 79.84", "O bonded to H and Al, 0.0 Å deep: 536.31", "O bonded to H and Al, 0.5 Å deep: 537.19", "O bonded to H and 3 Al, 2.9 Å deep: 537.35", "Al bonded to 6 O, 2.8 Å deep: 79.67", "O bonded to 3 Al, 2.8 Å deep: 535.97", "O bonded to 3 Al, 2.8 Å deep: 536.76", "Al bonded to 4 O, 3.0 Å deep: 79.31", "O bonded to 2 Al, 2.5 Å deep: 535.84"], "structure": {"about": "In Å, with z along the outward normal. The atoms with lines are numbered, and the rest of the species and the slab's nearest atoms follow.", "cell_ang": [[14.947, 0.0, 0.0], [-0.473, 14.837, 0.0], [0.0, 0.0, 25.0]], "atoms": ["Si1 0.00 0.00 0.00", "O2 0.11 -1.41 -0.94", "C3 -2.03 -1.00 1.40", "C4 0.87 -2.43 -0.21", "O5 -0.71 -0.43 1.39", "O6 -0.91 1.07 -0.84", "C7 1.66 0.70 0.38", "C8 3.66 0.88 1.75", "Al9 -0.45 -2.00 -2.80", "C 2.24 1.60 -0.52", "C 3.51 2.13 -0.30", "C 4.22 1.77 0.84", "C 2.39 0.36 1.53", "H 1.69 1.90 -1.41", "H 3.95 2.81 -1.03", "H 5.21 2.17 1.01", "H 4.21 0.61 2.64", "H 1.96 -0.32 2.26", "H -2.22 -1.38 2.40", "H -2.77 -0.24 1.15", "H -2.12 -1.81 0.68", "C -0.94 2.46 -0.47", "H -0.54 2.61 0.54", "H -1.97 2.80 -0.49", "H -0.34 3.04 -1.18", "H 1.40 -1.98 0.62", "H 0.17 -3.18 0.16", "H 1.59 -2.87 -0.89", "H -2.53 0.93 -1.46", "O -2.25 -1.73 -2.79", "O -0.56 -3.79 -2.25", "O -0.03 -0.26 -3.33", "O 1.42 -2.30 -3.34", "H 0.24 -4.23 -1.88", "O -0.93 -2.96 -4.68", "O 1.63 2.82 -3.44", "H 2.96 4.91 -0.59", "O 1.65 -5.37 -1.40", "H 4.37 -0.28 -0.92", "O 4.36 3.08 -3.68", "Al 1.61 -0.65 -3.90", "O -3.42 0.72 -1.79", "Al -2.74 -2.53 -4.40", "O -1.38 2.34 -3.73", "Al 3.05 1.95 -3.92", "H -2.46 4.96 -2.33", "O -4.53 -1.72 -0.91", "O 3.07 0.24 -3.35", "Al -1.12 -4.66 -3.79", "H -4.70 -2.66 -0.87", "O 6.68 3.70 -2.26", "H 1.43 -6.01 -0.73"]}, "run_times": ["the ground state of a slab in VASP, in PBEsol and then r²SCAN and then HSE06, with its answer to a field (249 atoms): 4,966 s on 16 vCPUs (AMD EPYC).", "a core hole of a slab in VASP, in PBEsol and then r²SCAN and then HSE06, 9 runs (249 atoms): 2,115 to 4,090 s each on 16 vCPUs (AMD EPYC, Intel Xeon)."]}